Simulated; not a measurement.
{"formula": "CoNi2Ga3", "space_group": "P4/mmm", "property": "relaxed structure and formation energy", "method": {"name": "r²SCAN", "program": "dft", "known_error": "On magnetic metals in our tests, it missed measured formation enthalpies by 0.08 eV per atom and volumes by 2% on average. Its competing phases and elements may have used any of our builds. Put on one zero, their energies agreed within 0.13 meV per atom in nine of ten, but about one magnetic run in fifty ended in another state."}, "notes": ["A learned potential took the relaxation's first steps, and DFT finished it. No distortion of lower symmetry was looked for, except any that an order of spins or orbitals brings, so the crystal may be unstable against one.", "The hull is built from a list of measured and predicted phases of these elements, in the same method. Most of those were relaxed by a learned potential and then loosely by DFT, which in a few left the potential's cell as it was.", "In our tests the cohesive energies of 22 transition metals missed by 0.4 eV per atom on average, and a compound carries its elements' errors in proportion.", "The states at the Fermi level are averaged over about 0.1 eV.", "A label such as Ga1 counts that element's sites, in the structure's order.", "The formation energy is relative to ferromagnetic fcc Co (lower in r²SCAN than its usual form), ferromagnetic fcc Ni and α-Ga.", "Our list of phases has no other structure of this formula, so none was compared.", "r²SCAN puts the magnetic metals Cr, Fe and Co too low in energy beside many of their compounds, so one that has been made can seem unstable, most of all where that element is among its competing phases. In our tests, the formation energies of CoSb, Co₂P, Zr₂Co, HfCo₂, FeGe, FeSi and Cr₃Si lay about 0.1 to 0.2 eV per atom above measured ones, but those of Pt's alloys with Cr or Fe (CrPt₃, FePt, FePt₃ and Fe₃Pt) lay about as far below.", "r²SCAN can give a metal moments that are too large, or that the real one lacks, and can choose the wrong order."], "values": {"formation_energy_eV_per_atom": -0.302, "energy_above_hull_meV_per_atom": 54, "cohesive_energy_eV_per_atom": 4.06, "band_gap_eV": 0.0, "states_at_fermi_level_per_eV_per_atom": 0.38, "unenhanced_sommerfeld_coefficient_mJ_per_K2_per_mol_of_atoms": 0.9, "density_g_per_cm3": 8.98, "volume_Å3_per_atom": 11.88, "magnetic_order": "ferromagnetic", "kind_of_order_is_decided_in_this_method": true, "net_moment_μB_per_formula_unit": 1.06, "dimensions_of_bonding": 3, "is_polar": false, "nearest_neighbours_Å": {"Co–Ga": 2.48, "Ni–Ga": 2.48}, "neighbours": {"Co": "8 Ga at 2.48 Å, 2 Ni at 2.81 Å and 4 Co at 2.91 Å", "Ni": "8 Ga (4 at 2.48 and 4 at 2.51 Å), 5 Ni (1 at 2.77 and 4 at 2.91 Å) and 1 Co at 2.81 Å", "Ga1": "8 Ni at 2.48 Å and 6 Ga (2 at 2.82 and 4 at 2.91 Å)", "Ga2": "4 Co at 2.48 Å, 4 Ni at 2.51 Å and 6 Ga (1 at 2.76, 1 at 2.82 and 4 at 2.91 Å)"}, "lowest_mixture_of_other_formulas": [{"formula": "Ni2Ga3", "space_group": "P-3m1", "share_of_atoms": 0.833, "formation_energy_eV_per_atom": -0.426, "structure_is_from": "the Materials Project"}, {"formula": "Co", "share_of_atoms": 0.167}], "energy_above_that_mixture_meV_per_atom": 54}, "structure": {"cell": {"a": 2.912, "c": 8.404}, "sites": [["Co", "1a", 0, 0, 0], ["Ni", "2g", 0, 0, 0.3349], ["Ga", "1d", 0.5, 0.5, 0.5], ["Ga", "2h", 0.5, 0.5, 0.1642]], "relaxed_in": "r²SCAN", "before_relaxation": {"source": "a calculated one from the Alexandria database", "space_group": "P4/mmm", "cell": {"a": 2.895, "c": 8.798}, "sites": [["Co", "1a", 0, 0, 0], ["Ni", "2g", 0, 0, 0.3309], ["Ga", "1d", 0.5, 0.5, 0.5], ["Ga", "2h", 0.5, 0.5, 0.1639]]}}, "notes_on_the_results": {"notes": ["The relaxed crystal is itself among the listed phases, one from Alexandria."]}, "run_times": {"relaxation_and_ground_state": ["The learned potential PET-OMat, first guess at the structure, which DFT may not use (6 atoms): 10 s on 4 vCPUs (AMD EPYC).", "r²SCAN single point, 12 runs: from 6 s (6 atoms, 432 k-points, light settings) to 16 s (12 atoms, 288 k-points, spin-polarised, light settings) on 4 vCPUs (AMD EPYC), summing to 2.1 min.", "r²SCAN single point, 4 runs (spin-polarised): from 12 s (24 atoms, 108 k-points, light settings) to 30 s (24 atoms, 180 k-points, light settings) on 16 vCPUs (AMD EPYC), summing to 69 s.", "r²SCAN relaxation, 2 runs (6 atoms, 486 k-points, spin-polarised): 12 s (2 steps) and 33 s (10 steps) on 4 vCPUs (AMD EPYC).", "r²SCAN relaxation, 3 runs (12 atoms, spin-polarised): from 14 s (576 k-points, 5 steps) to 18 s (675 k-points, 4 steps) on 16 vCPUs (AMD EPYC), summing to 50 s.", "r²SCAN single point with band energies (6 atoms, 1,152 k-points, bands at 288 k-points, spin-polarised): 13 s on 16 vCPUs (AMD EPYC).", "Together these used 47 vCPU-minutes."]}}